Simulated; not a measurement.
{"formula": "Rb2LiPS4", "space_group": "P-1", "property": "refractive index and optical absorption", "method": {"name": "r²SCAN+rVV10 by independent particles, moved to HSE06's gap, without excitons, local fields, phonons or spin–orbit coupling", "program": "dft", "known_error": "In our tests on 54 crystals with direct gaps over 1.2 eV, it missed the refractive index measured below the gap by 3% on average, while Abbe numbers were about a quarter too high, and absorption near the edge was often only half the measured."}, "notes": ["The remaining notes are on the crystal's structure and ground state.", "The gap in r²SCAN+rVV10 is typically 20 to 30% too narrow, by our tests."], "caution": "The crystal's structure or ground state is in some doubt; see the notes after the results.", "structure": {"cell": {"a": 6.482, "b": 6.881, "c": 10.441, "alpha": 72.65, "beta": 74.22, "gamma": 69.58}, "sites": [["Rb", "2i", 0.2261, 0.2651, 0.0945], ["Rb", "2i", 0.2684, 0.0037, 0.6987], ["Li", "2i", 0.1547, 0.5691, 0.5586], ["P", "2i", 0.3596, 0.6418, 0.2666], ["S", "2i", 0.2369, 0.8649, 0.3831], ["S", "2i", 0.2454, 0.7652, 0.0874], ["S", "2i", 0.2552, 0.377, 0.3762], ["S", "2i", 0.2956, 0.4516, 0.7678]], "relaxed_in": "r²SCAN+rVV10", "starting_structure": "a guess, made by putting other elements into another crystal's structure, and relaxing or resizing it with learned potentials"}, "values": {"refractive_index_at_long_wavelengths": 1.96, "electronic_permittivity": 3.83, "refractive_index_at_589_nm": 2.01, "refractive_index_at_589_nm_by_polarisation": {"at 30° from b": 2.01, "at 40° from c": 2.01, "at 55° from a": 2.02}, "birefringence_at_long_wavelengths": 0.01, "birefringence_at_589_nm": 0.011, "abbe_number": 24, "onset_of_direct_absorption_at_1_per_μm_eV": 4.17, "onset_above_band_gap_eV": 0.1, "onset_of_direct_absorption_at_10_per_μm_eV": 4.8, "direct_absorption_at_589_nm_per_μm": 0, "efficiency_of_an_ideal_solar_cell_0.5_μm_thick_by_direct_absorption_percent": 0.0}, "ground_state": {"method": "r²SCAN+rVV10", "program": "dft", "energy_above_hull_meV_per_atom": 14, "magnetic_order": "none"}, "notes_on_the_results": {"notes": ["Every transition is moved up by 0.75 eV, which makes the least direct gap 4.08 eV, as in HSE06. That is also its band gap, to within 0.02 eV.", "The transition across r²SCAN+rVV10's least direct gap, at Γ, is forbidden or nearly so: its Kane energy 2|p|²/m is under 0.01 eV. The first transition at that point whose mean Kane energy is 1 eV or more lies 0.61 eV higher.", "Some polarisation reaches 1 per μm at 4.12 eV, and at 4.26 eV all of them do, a spread of 0.14 eV. The first polarisation lies at 34° from b and the last at 55° from b, 74° apart.", "Up to 11 eV, the mean ε₂, smoothed by 0.1 eV, has peaks of 4.1 at 6.1 eV and 7.2 at 8.6 eV.", "The onsets share the error of HSE06's gap. In our tests on crystals other than halides to which it gave 4 to 6 eV, HSE06 missed 14 measured band gaps by 0.4 eV on average, nearly always too narrow, and 28 edges of absorption by as much, either way.", "The remaining notes are on the crystal's structure and ground state.", "The crystal lies 14 meV per atom above another structure of this formula, one from our own calculations in space group C2/c."]}, "run_times": {"this_property": ["HSE06 single point with band energies (16 atoms, 18 k-points, bands at 7 k-points): 13 s on 16 vCPUs (AMD EPYC).", "r²SCAN+rVV10 single point with independent-particle optics (16 atoms, 48 k-points, 12-point k-mesh for the optics, 125 bands, k·p interpolation between the k-points): 22 s on 16 vCPUs (AMD EPYC).", "r²SCAN+rVV10 single point with independent-particle optics (16 atoms, 48 k-points, 1 k-point for the optics, 33 empty bands): 18 s on 16 vCPUs (Intel Xeon).", "Together these used 14 vCPU-minutes."]}}